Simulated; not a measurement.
{"formula": "Mg2Mo3O8", "space_group": "P6_3mc", "property": "point defect", "of": {"defect": "O vacancy", "site": ["O", "2a", 0, 0, 0.0836]}, "method": {"name": "DD-RSH-CAM supercell at one k-point, with the atoms held where r²SCAN left them after a search in PBEsol, and corrected for its size", "program": "VASP 6.6.1, with our DFT code for the band gap and the permittivities, and pydefect 0.10.1 for the correction", "known_error": "Seven anion vacancies' levels were 0.2 eV from measured ones on average."}, "notes": ["The remaining notes are on the crystal's structure and ground state.", "A real form can lie above another if it is made at high pressure or temperature. DFT can also misrank two forms, as r²SCAN puts rutile above anatase, and hcp Co above bcc."], "caution": "Some of these results are doubtful; see the notes after them.", "values": {"host_band_gap_eV": 2.29, "stable_charges": [1, 0], "further_charges_may_be_stable": true, "transition_levels": [{"charges": "+1/0", "above_valence_band_eV": 1.19, "below_conduction_band_eV": 1.09}]}, "structure": {"cell": {"a": 5.752, "c": 10.338}, "sites": [["Mg", "2b", "1/3", "2/3", 0], ["Mg", "2b", "1/3", "2/3", 0.3947], ["Mo", "6c", 0.1826, 0.8174, 0.6799], ["O", "2a", 0, 0, 0.0836], ["O", "2b", "1/3", "2/3", 0.8172], ["O", "6c", 0.1688, 0.8312, 0.2729], ["O", "6c", 0.4836, 0.5164, 0.5492]], "relaxed_in": "r²SCAN", "starting_structure": "a calculated one from the Materials Project"}, "ground_state": {"method": "r²SCAN", "program": "our DFT code", "energy_above_hull_meV_per_atom": 59, "magnetic_order": "none"}, "notes_on_the_results": {"notes": ["Charges from +2 to 0 were calculated, in a supercell of 78 atoms whose images lie 10.0 Å apart. There, at one mean-value k-point, away from Γ, VASP relaxed seven defect structures with PBEsol, and then, with r²SCAN, the best at each charge that the defect held. A relaxation stops, often at its first step in the second functional, once it is predicted to gain under 4 meV more in the first or 8 meV in the second, and that gain is counted. One that runs out of steps may have up to 50 meV left. The size correction (after Kumagai and Oba) uses a static permittivity of 7 to 21 by axis. Of three sites it is on the one that is lowest at a charge of +2, by 0.96 and 1.08 eV in PBEsol. Its other charges were started only there, and on another site its levels may differ. Of the four sites that O has, only three were calculated.", "VASP then ran DD-RSH-CAM on two of the defect's structures and on the perfect cell, with the atoms held. Those are the states that were stable in r²SCAN or might become so, and the hybrid hasn't tested any other charge. The valence-band top is the perfect cell's highest level, moved by r²SCAN's step from its k-point to the true top, and the gap of 2.3 eV is DD-RSH-CAM's by our DFT code. DD-RSH-CAM's share of exact exchange falls from 100% at short range to 14% at long range, which is the inverse of the crystal's electronic permittivity, and is half way between at 0.4 Å. Where a band edge is made of d levels whose shell isn't full, DD-RSH-CAM's gap can be far too wide: by 1 to 3 eV in the monoxides from MnO to NiO (Liu et al., 2020, J. Phys.: Condens. Matter 32, 015502). In our tests it is 0.7 eV too wide in TiO₂, whose shell is empty, and in LiCoO₂, whose cobalt has no moment, it is 6.5 eV where HSE06 gives 4.2.", "As the Fermi level rises through the gap, the defect's charge goes from +1 to 0. (+1/0) lies 1.19 eV above the valence-band top and 1.09 eV below the conduction-band bottom. No negative state was found to be stable in the gap.", "Counting from the valence-band top, the study from r²SCAN's energies, in HSE06's gap of 1.9 eV, has (+1/0) at 0.87 eV. That puts (+1/0) 1.03 eV below HSE06's conduction-band bottom.", "At a charge of +1, with one unpaired electron and 78% of the atoms' spin on three Mo, its 3 nearest Mo (at first 2.07 Å away) move by under 0.05 Å on average. At a charge of 0, its 3 nearest Mo (at first 2.07 Å away) move about 0.05 Å inwards.", "No run was made at a negative charge, since the search stops where PBEsol shows no level of the defect's own for more electrons, so such a state isn't ruled out.", "The remaining notes are on the crystal's structure and ground state.", "The crystal lies 59 meV per atom above another structure of this formula, one from our own calculations in space group P6_3mc too but with its atoms arranged differently.", "At its size, the gap in r²SCAN is typically 20 to 40% too narrow, by our tests, and can be under half the real one."]}, "run_times": {"this_property": ["Our DFT code, r²SCAN DFPT permittivity and Born charges with their ground state (26 atoms, 108 k-points, further k-points of its own for the field's response): 36 s on 16 vCPUs (AMD EPYC).", "Our DFT code, RPA@r²SCAN dielectric matrix at one q-point with its ground state (26 atoms, 4 k-points, 1,236 empty bands, 150 eV screening cutoff): 38 s on 16 vCPUs (AMD EPYC).", "Our DFT code, DD-RSH-CAM single point (26 atoms, 75 k-points): 1.7 min on 16 vCPUs (AMD EPYC).", "Our DFT code, DD-RSH-CAM's screened stand-in single point with band energies (26 atoms, 75 k-points, bands at 2 k-points): 2.3 min on 16 vCPUs (AMD EPYC).", "Our DFT code, r²SCAN single point (26 atoms, 48 k-points): 7 s on 4 vCPUs (AMD EPYC).", "Our DFT code, HSE06 single point with band energies (26 atoms, 75 k-points, bands at 2 k-points): 2.0 min on 16 vCPUs (AMD EPYC).", "Our DFT code, r²SCAN single point with band energies (26 atoms, 75 k-points, bands at 4 k-points): 11 s on 4 vCPUs (AMD EPYC).", "Our DFT code, r²SCAN DFPT Γ-point phonons, permittivity and Born charges with their ground state (26 atoms, 108 k-points, further k-points of its own for the field's response): 1.9 min on 16 vCPUs (AMD EPYC).", "pydefect, finite-size charge corrections, 8 runs: 2 to 3 s each on 4 vCPUs (AMD EPYC), summing to 18 s.", "Its runs, timed or not, include those on the perfect crystal, and the semilocal search for the defect's structures."]}}